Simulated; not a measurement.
{"formula": "Cu3NbSe2S2", "space_group": "Cmm2", "property": "point defect", "of": {"defect": "Cu on Nb's site"}, "method": {"name": "HSE06 supercell at one k-point, with the atoms held where r²SCAN left them after a search in PBEsol, and corrected for its size", "program": "VASP 6.6.1, with our DFT code for the band gap and the permittivities, and pydefect 0.10.1 for the correction"}, "notes": ["Charges from +2 to −4 were calculated, in a supercell of 48 atoms whose images lie 9.8 Å apart. There, at one mean-value k-point, away from Γ, VASP relaxed 23 defect structures with PBEsol, and then, with r²SCAN, the best at each charge that the defect held. A relaxation stops, often at its first step in the second functional, once it is predicted to gain under 4 meV more in the first or 8 meV in the second, and that gain is counted. One that runs out of steps may have up to 50 meV left. The size correction (after Kumagai and Oba) uses a static permittivity of 6.8 to 6.9 by axis.", "Where Cu has a partly filled d or f shell, its levels are less sure, since its structures and spins come from semilocal functionals, and a hybrid too can misplace such a shell.", "Each charge's spin was chosen at a k-point that splits degenerate levels, and in PBEsol unless another came close there, so a higher one may be the true one. Only the nearest neighbours are listed, so longer bonds may be left out.", "The remaining notes are on the crystal's structure and ground state.", "r²SCAN puts Cu's and Ag's filled d levels too high, so such a compound's gap is typically 0.6 to 1.1 eV too narrow, and can close."], "values": {"host_band_gap_eV": 2.32, "stable_charges": [0, -1, -2], "transition_levels": [{"charges": "0/-1", "above_valence_band_eV": 0.69, "below_conduction_band_eV": 1.63}, {"charges": "-1/-2", "above_valence_band_eV": 1.77, "below_conduction_band_eV": 0.54}]}, "structure": {"cell": {"a": 7.763, "b": 8.004, "c": 5.568}, "sites": [["Cu", "2a", 0, 0, 0], ["Cu", "4c", 0.25, 0.25, 0.4815], ["Nb", "2a", 0, 0, 0.4952], ["Se", "4d", 0.2585, 0, 0.7445], ["S", "4e", 0, 0.2344, 0.2519]], "relaxed_in": "r²SCAN", "starting_structure": "a calculated one from the Materials Project"}, "ground_state": {"method": "r²SCAN", "program": "our DFT code", "energy_above_hull_meV_per_atom": 0, "magnetic_order": "none"}, "notes_on_the_results": {"notes": ["VASP then ran HSE06 on six of the defect's structures and on the perfect cell, with the atoms held. Those are the states that were stable in r²SCAN or might become so, with any other spin that lay lowest in PBEsol but that neither of the two could hold, and the hybrid hasn't tested any other charge. The valence-band top is the perfect cell's highest level, moved by r²SCAN's step from its k-point to the true top, and the gap of 2.3 eV is HSE06's by our DFT code.", "As the Fermi level rises through the gap, the defect's charge goes from 0 to −1, then −2. (0/−1) lies 0.69 eV above the valence-band top and 1.63 eV below the conduction-band bottom. (−1/−2) lies 1.77 eV above the valence-band top and 0.54 eV below the conduction-band bottom. No positive state was found to be stable in the gap (though the crossing (+1/0) lies only 0.03 eV inside the valence band).", "Counting from the valence-band top, the study from r²SCAN's energies, in the same gap, has (+1/0) at 0.39 eV; (0/−1) at 1.03 eV; (−1/−2) at 1.91 eV.", "At a charge of −2, with two unpaired electrons and 68% of the atoms' spin on one Cu, two S and two Se, it has 2 S at 2.34 Å, 2 Se at 2.44 Å and 6 Cu at 2.62 to 2.76 Å, where Nb had 2 S at 2.31 Å, 2 Se at 2.44 Å and 6 Cu at 2.76 to 2.81 Å. At a charge of −1, with three unpaired electrons and 66% of the atoms' spin on one Cu, two Se and two S, it has 2 S at 2.30 Å, 2 Se at 2.41 Å and 6 Cu at 2.68 to 2.76 Å, where Nb had 2 S at 2.31 Å, 2 Se at 2.44 Å and 6 Cu at 2.76 to 2.81 Å. At a charge of 0, with two unpaired electrons and 58% of the atoms' spin on two Se and two Cu, it has 2 S at 2.28 Å, 2 Se at 2.39 Å and 6 Cu at 2.70 to 2.76 Å, where Nb had 2 S at 2.31 Å, 2 Se at 2.44 Å and 6 Cu at 2.76 to 2.81 Å."], "on_the_method": {"known_error": "This sort of defect wasn't checked systematically, but donors' levels deeper than 0.1 eV were 0.3 eV from measured ones on average, and anion vacancies' 0.5 eV."}}, "run_times": {"this_property": ["Our DFT code, r²SCAN single point (8 atoms, 48 k-points): 9 s on 4 vCPUs (AMD EPYC).", "Our DFT code, HSE06 single point with band energies (8 atoms, 54 k-points, bands at 7 k-points): 76 s on 16 vCPUs (AMD EPYC).", "Our DFT code, r²SCAN single point with band energies (8 atoms, 108 k-points, bands at 4 k-points): 10 s on 4 vCPUs (AMD EPYC).", "Our DFT code, r²SCAN DFPT Γ-point phonons, permittivity and Born charges with their ground state (8 atoms, 96 k-points, further k-points of its own for the field's response): 42 s on 16 vCPUs (AMD EPYC).", "pydefect, finite-size charge corrections, 30 runs: 1 to 4 s each on 4 vCPUs, summing to 68 s.", "Its runs, timed or not, include those on the perfect crystal, and the semilocal search for the defect's structures."]}}